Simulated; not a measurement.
{"formula": "Pb2Te3", "space_group": "C2/c", "property": "infrared spectrum", "method": {"name": "r²SCAN+rVV10, from the harmonic vibrations at Γ and the Born charges, with the response to a field in r²SCAN", "program": "dft", "known_error": "In our tests of r²SCAN on 200 measured infrared and Raman lines of 41 crystals, half of the frequencies were within 1.6% and nine in ten within 7%, soft ones worst, but no intensity was compared with a measurement."}, "notes": ["By symmetry, the optical modes are 7Ag + 8Bg, seen in Raman spectra alone; and 6Au + 6Bu, seen in infrared spectra alone.", "Only a few kinds of bond are examined in naming a mode's motion, so it may also stretch others.", "The lines are at their harmonic, transverse frequencies. Stability away from Γ wasn't calculated. Intensities are areas, averaged over directions and for a mole of the formula as it's written. A relative one has the largest as 100, and is null where symmetry forbids the line. Brackets give the direction of the field that is absorbed. Only the main shares of the kinetic energy are given.", "The remaining notes are on the crystal's structure and ground state.", "The ground state's two gaps alone don't show whether spin–orbit coupling has inverted the bands.", "Without spin–orbit coupling, the gap in r²SCAN+rVV10 of a compound of Pb, Bi or Po can be far wider than the real one, as it is in PbTe and Bi₂Te₃.", "With spin–orbit coupling a gap in r²SCAN+rVV10 is usually too narrow, unless the bands are inverted, so it needn't be nearer the real one than the gap without."], "caution": "Some of these results are doubtful; see the notes after them.", "values": {"infrared_active_lines": 12, "strongest_line_cm-1": 53, "its_intensity_km_per_mol": 324, "total_intensity_km_per_mol": 1557, "highest_polar_longitudinal_frequency_cm-1": 114, "lines": [{"frequency_cm-1": 18, "symmetry": "Bu (⊥ b)", "relative_intensity": 15, "raman_active": false, "kinetic_energy": "Te 75%, Pb 25%", "motion": "shifts Te₂ groups"}, {"frequency_cm-1": 23, "symmetry": "Bg", "relative_intensity": null, "raman_active": true, "kinetic_energy": "Pb 83%, Te 17%"}, {"frequency_cm-1": 29, "symmetry": "Au (∥ b)", "relative_intensity": 3, "raman_active": false, "kinetic_energy": "Pb 69%, Te 31%"}, {"frequency_cm-1": 32, "symmetry": "Ag", "relative_intensity": null, "raman_active": true, "kinetic_energy": "Pb 81%, Te 19%"}, {"frequency_cm-1": 37, "symmetry": "Bg", "relative_intensity": null, "raman_active": true, "kinetic_energy": "Te 52%, Pb 48%"}, {"frequency_cm-1": 43, "symmetry": "Ag", "relative_intensity": null, "raman_active": true, "kinetic_energy": "Pb 81%, Te 19%"}, {"frequency_cm-1": 44, "symmetry": "Au (∥ b)", "relative_intensity": 10, "raman_active": false, "kinetic_energy": "Pb 56%, Te 44%"}, {"frequency_cm-1": 48, "symmetry": "Bu (⊥ b)", "relative_intensity": 94, "raman_active": false, "kinetic_energy": "Pb 62%, Te 38%", "motion": "stretches Pb–Te"}, {"frequency_cm-1": 52, "symmetry": "Bg", "relative_intensity": null, "raman_active": true, "kinetic_energy": "Pb 77%, Te 23%"}, {"frequency_cm-1": 53, "symmetry": "Bu (⊥ b)", "relative_intensity": 100, "raman_active": false, "kinetic_energy": "Pb 50%, Te 50%", "motion": "stretches Pb–Te"}, {"frequency_cm-1": 54, "symmetry": "Ag", "relative_intensity": null, "raman_active": true, "kinetic_energy": "Pb 77%, Te 23%"}, {"frequency_cm-1": 55, "symmetry": "Bg", "relative_intensity": null, "raman_active": true, "kinetic_energy": "Te 70%, Pb 30%", "motion": "stretches Pb–Te"}, {"frequency_cm-1": 64, "symmetry": "Au (∥ b)", "relative_intensity": 38, "raman_active": false, "kinetic_energy": "Te 80%, Pb 20%", "motion": "shifts Te₂ groups"}, {"frequency_cm-1": 65, "symmetry": "Bu (⊥ b)", "relative_intensity": 84, "raman_active": false, "kinetic_energy": "Te 64%, Pb 36%", "motion": "stretches Pb–Te"}, {"frequency_cm-1": 71, "symmetry": "Au (∥ b)", "relative_intensity": 28, "raman_active": false, "kinetic_energy": "Pb 66%, Te 34%", "motion": "stretches Pb–Te"}, {"frequency_cm-1": 77, "symmetry": "Bu (⊥ b)", "relative_intensity": 22, "raman_active": false, "kinetic_energy": "Te 86%", "motion": "stretches Pb–Te"}, {"frequency_cm-1": 78, "symmetry": "Bg", "relative_intensity": null, "raman_active": true, "kinetic_energy": "Te 63%, Pb 37%"}, {"frequency_cm-1": 80, "symmetry": "Au (∥ b)", "relative_intensity": 71, "raman_active": false, "kinetic_energy": "Te 77%, Pb 23%", "motion": "shifts Te₂ groups"}, {"frequency_cm-1": 84, "symmetry": "Ag", "relative_intensity": null, "raman_active": true, "kinetic_energy": "Te 81%, Pb 19%", "motion": "turns Te₂ groups"}, {"frequency_cm-1": 86, "symmetry": "Bg", "relative_intensity": null, "raman_active": true, "kinetic_energy": "Te 83%, Pb 17%", "motion": "turns Te₂ groups"}, {"frequency_cm-1": 93, "symmetry": "Ag", "relative_intensity": null, "raman_active": true, "kinetic_energy": "Te 81%, Pb 19%", "motion": "stretches Pb–Te"}, {"frequency_cm-1": 98, "symmetry": "Au (∥ b)", "relative_intensity": 11, "raman_active": false, "kinetic_energy": "Te 87%", "motion": "stretches Pb–Te"}, {"frequency_cm-1": 100, "symmetry": "Bu (⊥ b)", "relative_intensity": 4, "raman_active": false, "kinetic_energy": "Te 92%", "motion": "shifts Te₂ groups"}, {"frequency_cm-1": 105, "symmetry": "Bg", "relative_intensity": null, "raman_active": true, "kinetic_energy": "Te 92%", "motion": "turns Te₂ groups"}, {"frequency_cm-1": 106, "symmetry": "Ag", "relative_intensity": null, "raman_active": true, "kinetic_energy": "Te 77%, Pb 23%", "motion": "turns Te₂ groups"}, {"frequency_cm-1": 161, "symmetry": "Bg", "relative_intensity": null, "raman_active": true, "kinetic_energy": "Te 100%", "motion": "stretches Te–Te"}, {"frequency_cm-1": 164, "symmetry": "Ag", "relative_intensity": null, "raman_active": true, "kinetic_energy": "Te 100%", "motion": "stretches Te–Te"}]}, "structure": {"cell": {"a": 10.851, "b": 6.929, "c": 9.531, "beta": 108.24}, "sites": [["Pb", "8f", 0.1175, 0.1962, 0.1204], ["Te", "4e", 0, 0.8515, 0.25], ["Te", "8f", 0.166, 0.4003, 0.4332]], "relaxed_in": "r²SCAN+rVV10", "starting_structure": "a calculated one from the Alexandria database"}, "ground_state": {"method": "r²SCAN+rVV10", "program": "dft", "energy_above_hull_meV_per_atom": 78, "magnetic_order": "none"}, "notes_on_the_results": {"notes": ["The second strongest line, at 48 cm⁻¹, is 94% as strong as the strongest, so a small error could make them change places.", "The Born charges, as means over directions and each element's atoms, are 4.57 for Pb and −3.05 for Te. A line's dipole needn't follow from the mean Born charges, since their principal values run from 3.28 to 5.80 for Pb and from −5.18 to 0.51 for Te.", "The lowest vibration at Γ, at 18 cm⁻¹, is too near zero to tell whether the crystal would distort.", "Spin–orbit coupling more than halves the gap in r²SCAN+rVV10, so these values, which leave it out, may be far off."]}, "run_times": {"this_property": ["r²SCAN+rVV10 finite-difference Γ-point phonons with their ground state, 2 runs (10 atoms): 2.0 min (120 k-points) and 10 min (486 k-points) on 16 vCPUs (AMD EPYC).", "r²SCAN DFPT permittivity and Born charges with their ground state (10 atoms, 120 k-points, further k-points of its own for the field's response): 2.4 min on 16 vCPUs (AMD EPYC).", "Together these used 3.9 vCPU-hours."]}}